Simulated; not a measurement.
{"step": "Si2H6* → SiH3SiH2* + H*", "covered_by": "O*, 9 in the cell, or 7.3 a nm²", "face": "tetragonal MoSi₂(112)", "about": "Part of a network of reactions for the thermal atomic layer deposition of MoSi2 on itself. The slab was cut from the crystal at rev-vdW-DF2's lattice (a = 3.215, c = 7.867 Å), and is 8.3 Å thick, with its lowest 57% of atoms held and Si outermost. In rev-vdW-DF2 it had the lowest surface energy of 19 endings of 9 low-index faces that aren't polar, each in its smallest cell, at chemical potentials midway between those of the film's equilibria with its two neighbouring solids. In rev-vdW-DF2's tests of this slab with Cl, CO and an adatom, a finer k-mesh than the energies' moved an energy of adsorption by up to 0.02 eV (1.8%), a wider cell (where the site was the same) by 0.03 eV (2.3%), and more held layers by 0.09 eV (7.4%), where the percentages are of those energies' mean size. Its outer atoms shift off their symmetric places, in patterns that lie within 0.02 eV a cell of one another. The film is taken to be this form of the crystal, though it may grow in another, or be amorphous.", "method": "Plane-wave PAW DFT in our DFT code. rev-vdW-DF2 made the structures and vibrations, from starts that learned potentials proposed, and r²SCAN+rVV10, optB88-vdW and RPBE are single points on those structures. optB88-vdW is close kin to rev-vdW-DF2, so their agreement shows little. RPBE has no dispersion, so it binds large fragments too weakly, to the slab and to each other. A star marks what is adsorbed. Energies are electronic, with no zero-point energy unless they say so. PET-MAD ran with D3 dispersion. The slab is Mo24Si60, with its lowest 48 atoms held, in a cell of 1.24 nm² by 25 Å, with a dipole correction. Its k-mesh is 2×2 shifted for structures and 3×3 for energies, which are extrapolated from a Gaussian smearing of 0.2 eV. Each energy had a search for lower electronic states. rev-vdW-DF2's also tested for a magnet, and the other methods have spin only where it found one. In a bond or a structure the slab's atoms are marked (s) and the layer's (l), and z is from the slab's highest atom under the layer alone. Atoms count as bonded within 1.22 times the sum of their covalent radii plus 0.1 Å, and hollows of different stacking aren't told apart. Wavenumbers are with the slab held still, so by the reduced mass the stretch of a bond to one of its atoms is too low, by up to about half where that atom is much the lighter. The layer is held still too, so the stretch of a heavy atom's bond to one of its light atoms can be several times too low. The layer's copies are spectators, and whatever the equation names is added to them. Every structure has that same count, which stay whole on the slab but are arranged anew, and its energy is taken against the layer alone, as its own search arranged it, which needn't be the lowest way. What is added can squeeze the spectators into the rest of a small cell, which can cost more than on a wide face at this coverage. Only a metal atom that is added, bare or in a complex, may bond to spectators, and not if one of its ligands is their like. Any other bond to one counts as another species, and so as another step. Whether such a layer would form, or last at a process's temperature, isn't tested here. Each reactant and product is at its lowest found, in a cell of its own with the whole layer. But Si2H6* was sought by landing the free molecule, so a lower form may lie behind a barrier. A path may pass through such a form, and the values still count from the given one.", "the_layer_alone_in_rev-vdW-DF2": {"copies_by_their_bonds": {"O to 1 Mo and 2 Si": 5, "O to 2 Si": 4}, "it_rebuilds_the_face": "It moves atoms of the slab by up to about 1.4 Å."}, "search": "The learned potential PET-MAD began 18 scans and 40 guesses with the bonds half made, tried tops in 112 further arrangements of the spectators, and refined the lowest. DFT tried 1 of its lowest paths, and a lower one may exist. Moves between sites, of the spectators too, are taken to be faster than the step.", "known_errors": ["Against 15 barriers of small molecules on Ru, Rh, Ir and NiAl, derived from measurements (three are those of functionals that match molecular beams, one of them RPBE), the mean absolute error was 0.41 eV (46% of the mean size) in rev-vdW-DF2, 0.50 (55%) in r²SCAN+rVV10, 0.35 (39%) in optB88-vdW and 0.16 (18%) in RPBE. On average rev-vdW-DF2 put the 7 from the gas 0.56 eV (77%) too low, the 5 splittings on the surface 0.29 eV (31%) too low and the 3 recombinations 0.28 eV (22%) too high. In rev-vdW-DF2, 29 differences between them of over 0.2 eV (0.87 on average) were 58% off, and 86% had the right sign. So rev-vdW-DF2 missed our pass mark (0.2 eV and 25%, with differences under 50% off and 85% right in sign). RPBE met it. Trends between faces are barely tested. No measured case had a halogen, a precursor or a large ligand, or was on Mo or a silicide.", "That check is of clean faces. Among spectators only two values were checked, water's binding among O on Ru and CO's barrier to burning among O on Rh (with 0.44 of a layer, against the measured 0.5), and the mean absolute error was 0.18 eV (20% of the mean size) in rev-vdW-DF2, 0.33 (37%) in r²SCAN+rVV10, 0.18 (21%) in optB88-vdW and 0.27 (30%) in RPBE. These are too few for a pass.", "A lower arrangement may exist. A fragment that is no step's reactant has seldom had such a start.", "Of 161 random states and tops on covered faces, a search twice as long from another seed found one lower by over 0.1 eV for 29 (18%), by 1.12 eV at most, and only a higher one for 25. It found one for 1 of the 2 that had none.", "In 14 random cases with no spin in the narrower cells, VASP's r²SCAN+rVV10 gave the saddles' heights over their two ends within 0.008 eV of this program's on average (1.0% of their mean size), and 0.04 eV at worst."], "outcome": "The top is a saddle that was converged on DFT's forces, with a negative curvature along its mode. DFT relaxations from its two sides gave the structures before and after it. Those could stop at 0.05 eV/Å, so either may be a shelf and no true minimum.", "top_above_the_reactants_eV": {"covered": {"rev-vdW-DF2": 0.41, "r²SCAN+rVV10": 0.39, "optB88-vdW": 0.46, "RPBE": 0.5, "range": "0.11 eV, 25% of their mean size (0.07 eV without RPBE)"}, "clean": {"rev-vdW-DF2": 0.42, "r²SCAN+rVV10": 0.43, "optB88-vdW": 0.5, "RPBE": 0.47}}, "top_above_the_free_molecule_eV": {"covered": {"rev-vdW-DF2": -0.1, "r²SCAN+rVV10": -0.13, "optB88-vdW": -0.13, "RPBE": 0.65, "range": "0.78 eV, 309% of their mean size (0.03 eV without RPBE)", "signs": "differ, but only by RPBE's"}, "clean": {"rev-vdW-DF2": 0.03, "r²SCAN+rVV10": 0.05, "optB88-vdW": 0.03, "RPBE": 0.68}}, "top_above_the_products_eV": {"covered": {"r²SCAN+rVV10": 0.87, "optB88-vdW": 0.8, "RPBE": 0.8}, "clean": {"rev-vdW-DF2": 1.57, "r²SCAN+rVV10": 1.76, "optB88-vdW": 1.64, "RPBE": 1.64}}, "reaction_energy_eV": {"covered": {"r²SCAN+rVV10": -0.48, "optB88-vdW": -0.34, "RPBE": -0.3, "signs": "agree"}, "clean": {"rev-vdW-DF2": -1.16, "r²SCAN+rVV10": -1.33, "optB88-vdW": -1.14, "RPBE": -1.17}}, "rates": {"about": "By transition-state theory, at kT/h over the highest in free energy of the top and the two sides, with no tunnelling, diffusion or count of equivalent paths. Where two fragments meet, a constant is per site, and is to be multiplied by both coverages. The adsorbate's atoms vibrate harmonically on a rigid slab, with imaginary modes and those under 50 cm⁻¹ raised to that, which understates the entropy of what is loosely bound. They leave out the layer's own vibrations and the entropy of its arrangements.", "°C": [200, 300, 400], "forward": {"rev-vdW-DF2_zero_point_change_to_the_top_eV": -0.06, "rev-vdW-DF2_prefactor_over_the_top_at_300_°C_per_s": "2.1e+12", "log10_rate_constant_per_s": {"rev-vdW-DF2": [8.5, 9.2, 9.7], "r²SCAN+rVV10": [8.8, 9.4, 9.9], "optB88-vdW": [8.0, 8.8, 9.4], "RPBE": [7.7, 8.5, 9.1], "range": [1.1, 0.9, 0.8], "range_without_RPBE": [0.8, 0.6, 0.5]}}, "backward": {"rev-vdW-DF2_zero_point_change_to_the_top_eV": -0.05, "rev-vdW-DF2_prefactor_over_the_top_at_300_°C_per_s": "1.1e+13", "log10_rate_constant_per_s": {"rev-vdW-DF2": [5.2, 6.7, 7.6], "r²SCAN+rVV10": [4.3, 5.8, 7.0], "optB88-vdW": [5.0, 6.4, 7.4], "RPBE": [5.0, 6.4, 7.5], "range": [0.9, 0.9, 0.6], "range_without_RPBE": [0.9, 0.9, 0.6]}}, "from_the_gas": {"about": "Of an ideal gas that is trapped at every collision, and then either leaves or takes this step, on 15 sites a nm². It assumes a free way to where the path begins, which may be a ready hole in the layer, so the real chance may be orders of magnitude lower.", "collisions_per_site_and_s_at_10_Pa": [10000.0, 9300.0, 8600.0], "log10_chance_per_collision_if_the_way_in_is_free": {"rev-vdW-DF2": [-1.9, -2.0, -2.1], "r²SCAN+rVV10": [-1.7, -1.8, -1.9], "optB88-vdW": [-1.6, -1.8, -1.9], "RPBE": [-9.9, -8.6, -7.7], "range": [8.3, 6.8, 5.8], "range_without_RPBE": [0.3, 0.2, 0.2]}}}, "in_rev-vdW-DF2": {"apart": {"Si2H6*": "no bond to the slab", "H*": "H to 1 Mo and 1 Si", "SiH3SiH2*": "Si to 1 Si"}, "along_the_path": {"before": {"eV_against_the_top_on_the_structures_mesh": -0.38, "parting_Si1–H2_Å": 1.53, "bonded": "no bond to the slab"}, "top": {"eV_against_the_top_on_the_structures_mesh": 0.0, "parting_Si1–H2_Å": 1.85, "bonded": "Si to 1 Si; H to 1 Si"}, "after": {"eV_against_the_top_on_the_structures_mesh": -0.76, "parting_Si1–H2_Å": 3.14, "bonded": "Si to 1 Si; H to 1 Mo and 1 Si"}}, "at_the_top": {"bonds_to_the_slab_Å": {"Si1–Si(s)": [2.5], "H2–Si(s)": [1.67]}, "own_bonds_Å": {"Si1–H2": 1.85, "Si1–H3": 1.49, "Si1–H4": 1.5, "Si1–Si5": 2.34, "Si5–H6": 1.49, "Si5–H7": 1.49, "Si5–H8": 1.49}, "bader_charge_e": -0.21, "bader_charges_e": {"Si1": 1.42, "H2": -0.59, "H3": -0.61, "H4": -0.61, "Si5": 2.08, "H6": -0.64, "H7": -0.63, "H8": -0.64}, "work_function_eV": {"the_layer_alone": 5.32, "with_it": 4.91}, "wavenumbers_cm-1": "577i 34 62 70 84 194 268 336 416 441 501 573 646 663 827 884 901 907 1422 2111 2140 2152 2157 2164", "to_the_nearest_spectators_Å": ["H2–O(l) 3.11", "H8–O(l) 3.38", "Si5–O(l) 3.72"], "structure_Å": "Si1 0.00 0.00 1.94; H2 -1.00 -0.32 0.42; H3 0.57 1.36 2.16; H4 -1.37 -0.05 2.55; Si5 1.35 -1.78 2.62; H6 2.72 -1.55 2.06; H7 1.41 -1.89 4.11; H8 0.77 -3.04 2.05; Si(s) 0.37 -0.23 -0.53; O(l) -3.14 1.84 -0.23; O(l) -0.90 -5.66 0.74; O(l) 3.61 -4.07 0.74"}}, "notes": ["In RPBE the reactant lies above the free molecule at this structure, so barriers and rates from that state mean little there."], "doubts": ["The barrier to getting through the layer from the gas has no estimate here, and may be what limits this step."], "notes_on_the_results": {"doubts": ["Si2H6*, with the layer, moves an atom of the slab by about 1.49 Å, so it doesn't simply lie on the face as that was cut.", "H*, with the layer, moves an atom of the slab by about 1.49 Å, so it doesn't simply lie on the face as that was cut.", "SiH3SiH2*, with the layer, moves an atom of the slab by about 1.49 Å, so it doesn't simply lie on the face as that was cut.", "The top, with the layer, moves an atom of the slab by about 1.49 Å, so it doesn't simply lie on the face as that was cut.", "The top is taken against the reactant's rearranged layer too."]}, "run_times": ["a search for a fragment's layers with the learned potential PET-MAD (105 atoms): 2,355 s on 16 vCPUs (AMD EPYC).", "anneals by molecular dynamics, and relaxations with a learned potential, and not DFT (93 atoms): 99 s on one shared H100.", "relaxations with a learned potential, and not DFT (93 atoms): 1 s on one shared H100.", "rev-vdW-DF2 relaxation of a slab in our DFT code, 5 runs (93 atoms): 51 to 69 s each on 16 vCPUs (AMD EPYC).", "rev-vdW-DF2 single point on a slab in our DFT code, with a search for lower electronic states, 5 runs (93 to 101 atoms): 19 to 310 s each on 16 vCPUs (AMD EPYC, Intel Xeon).", "a search for a fragment's poses with the learned potential PET-MAD (92 atoms): 175 s on 16 vCPUs (AMD EPYC).", "a search for a step's saddles with the learned potential PET-MAD, 2 runs (92 to 101 atoms): 1,143 to 1,405 s each on 16 vCPUs (AMD EPYC).", "a search for a fragment's poses among spectators with the learned potential PET-MAD (101 atoms): 416 s on 16 vCPUs (AMD EPYC).", "rev-vdW-DF2 search for a saddle and its ends in our DFT code, with the learned potential PET-MAD choosing the steps (101 atoms): 470 s on 16 vCPUs (AMD EPYC).", "r²SCAN+rVV10 single point on a slab in our DFT code, with a search for lower electronic states, 3 runs (93 to 101 atoms): 140 to 221 s each on 16 vCPUs (AMD EPYC, Intel Xeon).", "optB88-vdW single point on a slab in our DFT code, with a search for lower electronic states, 3 runs (93 to 101 atoms): 36 to 59 s each on 16 vCPUs (AMD EPYC, Intel Xeon).", "RPBE single point on a slab in our DFT code, with a search for lower electronic states, 3 runs (93 to 101 atoms): 26 to 133 s each on 16 vCPUs (AMD EPYC, Intel Xeon).", "rev-vdW-DF2 force constants of an adsorbate by finite differences in our DFT code, 2 runs (101 atoms): 268 to 365 s each on 16 vCPUs (AMD EPYC)."]}